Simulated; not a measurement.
{"formula": "In3Ga8Al3", "space_group": "Immm", "property": "plasma frequency and Fermi velocity", "method": {"name": "r²SCAN", "program": "The DFT code and BoltzTraP2 26.3.1", "known_error": "In our tests on 28 metals, its plasma frequencies missed the measured ones by 13% in the median and were mostly too high, most of all in the magnets Fe and FeSn, at 1.7 and 2.6 times the measured."}, "notes": ["BoltzTraP2 interpolated the bands from 2392 irreducible k-points. The sums over the Fermi surface are at 300 K, without spin–orbit coupling. The plasma frequency is Drude's, unscreened. All electrons are taken to have one mean free path λ, which isn't calculated. Correlations that make electrons heavier are left out."], "values": {"plasma_frequency_eV": 6.74, "rms_fermi_velocity_1e5_m_per_s": 10.1, "resistivity_times_mean_free_path_1e-16_ohm_m2": 11.7, "lowest_plasma_frequency_eV": 6.09, "highest_plasma_frequency_eV": 7.59, "resistivity_times_mean_free_path_along_best_axis_1e-16_ohm_m2": 9.59, "resistivity_times_mean_free_path_along_worst_axis_1e-16_ohm_m2": 13.7}, "structure": {"cell": {"a": 4.141, "b": 10.633, "c": 12.434}, "sites": [["In", "2a", 0, 0, 0], ["In", "4i", 0, 0, 0.3137], ["Ga", "8l", 0, 0.2905, 0.1441], ["Ga", "8l", 0, 0.3768, 0.3448], ["Al", "2d", 0.5, 0, 0.5], ["Al", "4h", 0, 0.1919, 0.5]], "relaxed_in": "r²SCAN", "starting_structure": "a calculated one from the Alexandria database"}, "ground_state": {"method": "r²SCAN", "program": "dft", "energy_above_hull_meV_per_atom": 78, "magnetic_order": "none"}, "notes_on_the_results": {"notes": ["The plasma frequency is 7.59 eV along a, 6.45 along b and 6.09 along c, with a root mean square of 6.74. On their own k-mesh, these sums have 0.33 states per eV and atom at the Fermi level.", "The resistivity times λ is 9.59 × 10⁻¹⁶ Ω m² along a, 12.6 along b and 13.7 along c, with a harmonic mean of 11.7."]}, "run_times": {"this_property": ["r²SCAN single point with band energies, 10 runs (14 atoms, 160 k-points): from 13 s (bands at 60 k-points) to 49 s (bands at 1,196 k-points) on 16 vCPUs (AMD EPYC), summing to 5.3 min.", "BoltzTraP2, band interpolation and Boltzmann transport, 5 runs (14 atoms, 10 bands): from 13 s (60 irreducible k-points) to 50 s (2,392 irreducible k-points) on 4 vCPUs (AMD EPYC), summing to 2.1 min.", "Together these used 94 vCPU-minutes."]}}